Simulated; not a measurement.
{"material": "amorphous SiO₂", "defect": "interstitial O", "method": "These results are calculated by density functional theory, in the hybrid HSE06 unless a key names another functional. The film is modelled by 6 periodic cells, with no surface, which were chosen from 12 for a low energy, a wide gap and few dangling bonds. First the learned potential PET-MAD-S 1.6 quenched them from the melt at about 80 K/ps, with springs to keep hot anions from pairing. r²SCAN then aged each by keeping whichever of over 100 local disturbances lowered it, and r²SCAN+rVV10 relaxed it to zero stress. Plain r²SCAN then relaxed its atoms once more. Each site is a random hollow of a cell. The film only relaxes about the defect, and isn't melted or annealed with it. The search can move the defect by a bond or more, and to another place at each charge. Our plane-wave PAW DFT code relaxed each charge at fixed volume and spin, first in r²SCAN (500 eV) from distorted starts and from the neighbouring charges' structures, and then in HSE06 (450 eV) from the best of those, at the k-point (¼, ¼, ¼), with Γ too for the band edges. Spin–orbit coupling and zero-point motion are left out. Charged cells have Kumagai and Oba's correction, and vertical levels that of Gake et al., both in our own code, with the film's dielectric constants from perturbation theory in r²SCAN, at Γ in one to three of its cells.", "known_error": "In our tests, mostly on vacancies, H and main-group guests in oxides and nitrides, a site's thermodynamic level in HSE06 moved by 0.05 eV in VASP at the same structures (root mean square), by 0.2 in a cell four times as large, and by 0.2 with 60% more starts, which moved a mean of six sites by 0.1. Most hardly moved, and a few by 1 eV or more. Those starts moved HSE06's vertical levels by 0.4 eV, and formation energies in both HSE06 and r²SCAN by 0.2, apart from two sites in Si₃N₄. Where we compared them, HSE06's gaps of such cells lay from about 1.5 eV under measured ones (SiO₂ and AlN) to about 1 over (Nb₂O₅), so whether a level near an edge is in a real film's gap isn't settled.", "check_against_measurements": "In HSE06, eleven vertical levels in amorphous oxides were 0.9 eV from measured absorption, photoemission and detrapping energies (root mean square), which misses our bar of 0.6, though an absorption also has the attraction that these leave out. The error in a change was 1.2 eV, against 2.1 for predicting none. HSE06's thermodynamic levels in two silicate glasses failed against redox potentials in melts: under 80% of pairs were in order, and changes were worse than predicting none. A melt compensates each charge and these cells don't, and the errors follow the defect's charge, by about 1 eV for each unit.", "warnings": ["Some of these results are doubtful; see the notes after them."], "definitions": "A level is the Fermi level at which two relaxed charges are equal in energy, whatever barrier lies between them. A vertical level keeps the atoms of its first charge, and has no attraction between electron and hole. Each method's edges are its own highest filled and lowest empty levels of the same cell with nothing added. They can be tail states, and they and the film's own traps can lie on the miscoordinated atoms that a fast quench leaves. U is the level at which a charge gains an electron less that at which it loses one. It is given only at sites where every carrier is on or beside the defect, so its mean needn't be the difference of the mean levels. A carrier counts as spread if under about half of it lies in a sphere of 15 atoms' volume. So small a cell can't hold a shallow, hydrogen-like state. A state with no unpaired electron is spin-restricted. Each method has its own state of each charge, which is the lowest that it found, except that one with a spread carrier has to be 0.7 eV lower to count, and one with a carrier trapped elsewhere 0.5 eV. Charges that weren't tried can be lower, as the film itself can trap further carriers. A bond is any contact within 0.45 Å of the covalent radii's sum that no third atom bridges at over 80°. Formation energies have the Fermi level at the method's own valence edge, and exchange atoms with O₂ molecules. They leave out what the glass itself gained, where undoing the defect shows a gain. An atom's spin or share is that in its Voronoi cell.", "charges_tried": ["+1", "0", "−1", "−2"], "site": "3 of 6", "place_angstrom": [6.4, 4.16, 1.81], "the_host_cells_atoms_by_number_of_bonds_in_r2scan": {"O": {"2": 72}, "Si": {"4": 36}}, "structure_before_relaxing_made_from_the_r2scan_host": {"lattice_angstrom": [[11.573, 0.278, -0.173], [0.278, 11.647, -0.398], [-0.173, -0.398, 12.012]], "positions_angstrom": {"O1": [11.55, 1.8, 0.83], "O2": [6.22, 11.76, 7.34], "O3": [9.06, 4.94, 7.55], "O4": [9.46, 1.67, 4.5], "O5": [2.82, 9.29, 10.07], "O6": [7.83, 0.16, 9.58], "O7": [5.97, 9.45, 3.18], "O8": [5.04, 8.09, 9.3], "O9": [9.36, 8.62, 0.98], "O10": [10.92, 0.62, 6.37], "O11": [7.13, 5.08, 9.16], "O12": [0.29, 8.32, 0.13], "O13": [6.18, 2.17, 6.28], "O14": [11.46, 4.52, 8.47], "O15": [6.84, 6.25, 6.73], "O16": [9.42, 6.23, 2.07], "O17": [9.95, 2.42, 8.13], "O18": [7.97, 3.73, 5.26], "O19": [4.25, 6.67, 6.3], "O20": [4.4, 7.66, 2.12], "O21": [3.64, 11.32, 11.55], "O22": [7.16, 9.54, 8.37], "O23": [1.06, 10.72, 11.32], "O24": [9.03, 8.34, 3.58], "O25": [0.81, 1.28, 8.5], "O26": [10.84, 4.31, 1.14], "O27": [2.21, 3.88, 9.85], "O28": [11.27, 8.5, 5.04], "O29": [9.69, 3.98, 3.41], "O30": [7.28, 8.12, 10.61], "O31": [9.84, 0.25, 11.17], "O32": [7.1, 7.46, 2.0], "O33": [9.38, 9.54, 9.69], "O34": [6.67, 11.41, 4.75], "O35": [1.03, 6.26, 1.43], "O36": [5.77, 2.05, 1.22], "O37": [2.91, 9.65, 0.79], "O38": [0.55, 5.64, 10.83], "O39": [10.62, 11.47, 8.32], "O40": [3.7, 2.53, 2.79], "O41": [3.81, 9.52, 7.5], "O42": [4.88, 0.26, 3.14], "O43": [10.87, 10.9, 0.81], "O44": [11.3, 9.16, 2.58], "O45": [2.97, 0.24, 9.46], "O46": [2.83, 4.79, 7.46], "O47": [3.2, 2.32, 7.94], "O48": [2.83, 7.27, -0.07], "O49": [8.33, 0.5, 6.56], "O50": [5.54, 6.06, 10.92], "O51": [5.14, 8.74, -0.09], "O52": [2.07, 9.24, 5.57], "O53": [10.55, 3.68, 5.95], "O54": [6.18, 2.53, 3.71], "O55": [4.28, 10.4, 4.9], "O56": [2.76, 7.27, 8.41], "O57": [4.34, 1.89, 10.96], "O58": [8.51, 7.28, 8.47], "O59": [1.81, 7.33, 3.75], "O60": [1.57, 6.69, 6.22], "O61": [5.64, 11.17, 9.85], "O62": [9.91, 10.68, 4.3], "O63": [0.06, 3.0, 11.02], "O64": [4.72, 4.18, 9.17], "O65": [2.75, 4.99, 2.92], "O66": [5.87, 7.0, 4.3], "O67": [11.7, 5.56, 3.37], "O68": [1.82, 3.33, 1.11], "O69": [5.49, 4.56, 5.28], "O70": [2.43, 0.01, 6.89], "O71": [6.23, 3.59, 11.29], "O72": [4.28, 4.17, 0.85], "Si73": [10.28, 3.91, 7.55], "Si74": [9.55, 11.15, 9.48], "Si75": [2.54, 10.13, 11.44], "Si76": [1.23, 6.99, 0.02], "Si77": [10.85, 9.31, 1.02], "Si78": [2.36, 0.97, 8.18], "Si79": [3.82, 8.29, 0.74], "Si80": [5.73, 7.65, 10.69], "Si81": [1.28, 7.89, 5.18], "Si82": [9.57, 0.42, 5.51], "Si83": [10.37, 9.19, 3.91], "Si84": [8.11, 8.6, 9.3], "Si85": [7.85, 5.89, 7.96], "Si86": [3.59, 8.6, 8.82], "Si87": [5.63, 6.13, 5.65], "Si88": [6.75, 11.07, 8.69], "Si89": [8.7, 7.67, 2.13], "Si90": [5.91, 4.7, 10.13], "Si91": [0.65, 4.19, 10.08], "Si92": [2.87, 6.34, 7.09], "Si93": [5.47, 10.8, 3.89], "Si94": [10.89, 1.11, 7.92], "Si95": [5.82, 7.87, 2.92], "Si96": [3.24, 10.19, 6.12], "Si97": [6.72, 0.65, 6.44], "Si98": [4.03, 0.35, 10.66], "Si99": [0.32, 3.05, 0.6], "Si100": [9.45, 3.27, 4.8], "Si101": [10.43, 5.05, 2.49], "Si102": [5.29, 3.13, 0.09], "Si103": [1.47, 5.98, 2.95], "Si104": [3.26, 3.78, 8.63], "Si105": [3.12, 3.77, 1.92], "Si106": [5.14, 1.8, 2.71], "Si107": [6.44, 3.27, 5.12], "Si108": [11.2, 0.36, 0.21], "O109": [6.4, 4.16, 1.81]}}, "gap_in_hse06_ev": 7.48, "gap_in_r2scan_ev": 6.37, "levels": [{"charges": "+1/0", "above_valence_edge_in_hse06_ev": 0.85, "below_conduction_edge_in_hse06_ev": 6.62, "above_valence_edge_in_r2scan_ev": 0.02}, {"charges": "0/−1", "above_valence_edge_in_hse06_ev": 3.93, "below_conduction_edge_in_hse06_ev": 3.55, "above_valence_edge_in_r2scan_ev": 2.84}, {"charges": "−1/−2", "above_valence_edge_in_hse06_ev": 4.98, "below_conduction_edge_in_hse06_ev": 2.5, "above_valence_edge_in_r2scan_ev": 4.17}], "vertical_levels": [{"from_charge": "+1", "to_charge": "0", "above_valence_edge_in_hse06_ev": 2.84, "below_conduction_edge_in_hse06_ev": 4.64}, {"from_charge": "−1", "to_charge": "0", "above_valence_edge_in_hse06_ev": 0.69, "below_conduction_edge_in_hse06_ev": 6.78}, {"from_charge": "−1", "to_charge": "−2", "above_valence_edge_in_hse06_ev": 7.2, "below_conduction_edge_in_hse06_ev": 0.28}, {"from_charge": "−2", "to_charge": "−1", "above_valence_edge_in_hse06_ev": 2.83, "below_conduction_edge_in_hse06_ev": 4.65}], "u_by_charge_in_hse06_ev": {"0": 3.07, "−1": 1.06}, "states_in_hse06": [{"charge": "+1", "unpaired_electrons": 1, "carriers": "on or beside the defect", "lowest_of_the_charges_tried_at_fermi_levels": "below 0.85 eV", "formation_energy_in_hse06_ev": 0.43, "formation_energy_in_r2scan_ev": 1.19, "correction_included_in_hse06_ev": 0.47, "bonds_of_the_added_O": "Si at 1.59, Si at 1.64 Å", "O_atoms_that_moved_over_1.2_angstrom_and_may_have_moved_the_defect": 2, "new_bonds_between_anions": ["O36–O42 at 1.30 Å"], "atoms_with_most_spin": [{"atom": "O42", "spin": 0.49, "from_the_added_atom_angstrom": 3.8, "bonds": "O at 1.30, Si at 1.81 Å"}, {"atom": "O36", "spin": 0.46, "from_the_added_atom_angstrom": 2.7, "bonds": "O at 1.30, Si at 1.78 Å"}], "other_minima": [{"uncorrected_energy_over_this_in_hse06_ev": 0.12, "unpaired_electrons": 1}], "unpaired_electrons_tried_in_either_method": [1, 3], "starts": {"HSE06": 2, "r²SCAN": 30}, "largest_force_ev_per_angstrom": 0.011, "relaxed_positions_of_atoms_that_moved_over_0.15_angstrom": {"O5": [2.61, 9.21, 10.15], "O8": [4.97, 8.44, 9.32], "O11": [7.14, 5.14, 8.99], "O13": [6.11, 2.05, 6.05], "O15": [6.94, 6.32, 6.61], "O18": [8.07, 3.64, 5.41], "O23": [1.06, 10.78, 11.46], "O28": [11.14, 8.37, 5.03], "O34": [6.61, 11.2, 4.86], "O36": [5.43, 0.45, 2.76], "O40": [3.91, 2.63, 2.69], "O41": [3.32, 9.39, 7.55], "O42": [4.49, 0.08, 3.58], "O46": [2.69, 4.77, 7.32], "O50": [5.41, 6.19, 10.59], "O52": [1.79, 9.4, 5.4], "O54": [6.43, 2.74, 3.58], "O55": [4.27, 9.97, 5.14], "O56": [2.89, 7.06, 8.6], "O60": [1.61, 6.93, 6.37], "O64": [4.7, 4.24, 8.9], "O71": [6.13, 3.76, 11.05], "O72": [4.21, 4.26, 0.72], "Si80": [5.69, 7.77, 10.6], "Si85": [7.93, 5.97, 7.85], "Si86": [3.42, 8.55, 8.92], "Si90": [5.85, 4.83, 9.87], "Si93": [5.43, 10.4, 4.2], "Si95": [5.79, 7.72, 2.86], "Si96": [3.0, 10.11, 6.16], "Si102": [5.24, 3.31, -0.11], "Si106": [5.43, 2.21, 2.49], "O109": [6.0, 2.38, 1.01]}}, {"charge": "0", "unpaired_electrons": 0, "carriers": "on or beside the defect", "lowest_of_the_charges_tried_at_fermi_levels": "above 0.85 eV and below 3.93 eV", "formation_energy_in_hse06_ev": 1.28, "formation_energy_in_r2scan_ev": 1.21, "bonds_of_the_added_O": "O at 1.44, Si at 1.66 Å", "O_atoms_that_moved_over_1.2_angstrom_and_may_have_moved_the_defect": 1, "new_bonds_between_anions": ["O36–O109 at 1.44 Å"], "other_minima": [{"uncorrected_energy_over_this_in_hse06_ev": 0.08, "unpaired_electrons": 0}], "unpaired_electrons_tried_in_either_method": [0, 2], "starts": {"HSE06": 4, "r²SCAN": 39}, "largest_force_ev_per_angstrom": 0.018, "relaxed_positions_of_atoms_that_moved_over_0.15_angstrom": {"O5": [2.62, 9.22, 10.12], "O8": [4.99, 8.4, 9.32], "O11": [7.08, 5.2, 9.04], "O15": [6.92, 6.34, 6.63], "O18": [7.96, 3.74, 5.06], "O29": [9.8, 3.83, 3.31], "O36": [5.66, 1.28, 1.47], "O40": [3.56, 2.42, 2.75], "O41": [3.4, 9.41, 7.54], "O42": [4.51, 0.15, 3.5], "O46": [2.75, 4.78, 7.32], "O50": [5.39, 6.2, 10.69], "O52": [1.94, 9.37, 5.36], "O54": [5.96, 2.47, 3.79], "O55": [4.4, 10.11, 5.16], "O56": [2.89, 7.08, 8.59], "O60": [1.63, 6.91, 6.35], "O64": [4.68, 4.22, 9.01], "O71": [6.18, 3.8, 11.13], "Si86": [3.45, 8.56, 8.9], "Si90": [5.83, 4.84, 9.95], "Si93": [5.43, 10.67, 4.07], "Si102": [5.41, 3.24, 0.01], "Si106": [4.93, 1.6, 2.93], "O109": [6.44, 2.4, 1.0]}}, {"charge": "−1", "unpaired_electrons": 1, "carriers": "on or beside the defect", "lowest_of_the_charges_tried_at_fermi_levels": "above 3.93 eV and below 4.98 eV", "formation_energy_in_hse06_ev": 5.2, "formation_energy_in_r2scan_ev": 4.05, "correction_included_in_hse06_ev": 0.25, "bonds_of_the_added_O": "Si at 1.62, Si at 1.64 Å", "O_atoms_that_moved_over_1.2_angstrom_and_may_have_moved_the_defect": 4, "atoms_with_most_spin": [{"atom": "O55", "spin": 0.85, "from_the_added_atom_angstrom": 7.0, "bonds": "Si at 1.65 Å"}, {"atom": "O42", "spin": 0.11, "from_the_added_atom_angstrom": 5.3, "bonds": "Si at 1.58, Si at 1.77 Å"}], "other_minima": [{"uncorrected_energy_over_this_in_hse06_ev": 0.16, "unpaired_electrons": 1}], "unpaired_electrons_tried_in_either_method": [1], "starts": {"HSE06": 2, "r²SCAN": 39}, "largest_force_ev_per_angstrom": 0.022, "relaxed_positions_of_atoms_that_moved_over_0.15_angstrom": {"O1": [11.33, 1.85, 0.9], "O5": [2.55, 9.23, 10.18], "O8": [4.89, 8.48, 9.32], "O13": [6.31, 2.26, 6.28], "O16": [9.31, 6.15, 2.15], "O18": [8.02, 3.84, 5.18], "O19": [4.29, 6.61, 6.43], "O23": [1.08, 10.87, 11.51], "O25": [0.9, 1.15, 8.39], "O29": [9.8, 3.84, 3.35], "O34": [6.46, 11.54, 4.73], "O36": [5.15, 0.3, 2.84], "O41": [3.13, 9.49, 7.56], "O42": [3.67, -0.92, 4.75], "O50": [5.35, 6.22, 10.63], "O52": [2.1, 9.36, 5.29], "O55": [4.89, 9.47, 6.02], "O56": [2.84, 7.1, 8.63], "O60": [1.64, 6.91, 6.34], "O61": [5.76, 11.27, 9.88], "O64": [4.69, 4.21, 9.02], "O68": [1.75, 3.2, 1.21], "O70": [2.7, 0.03, 6.78], "O71": [6.09, 3.79, 11.23], "O72": [4.14, 4.2, 0.8], "Si78": [2.47, 0.9, 8.08], "Si80": [5.61, 7.81, 10.59], "Si86": [3.33, 8.64, 8.87], "Si90": [5.81, 4.82, 10.0], "Si93": [5.39, 10.91, 3.71], "Si96": [3.39, 10.15, 5.93], "Si106": [5.27, 1.88, 2.62], "O109": [5.89, 2.28, 1.16]}}, {"charge": "−2", "unpaired_electrons": 0, "lowest_of_the_charges_tried_at_fermi_levels": "above 4.98 eV", "formation_energy_in_hse06_ev": 10.18, "formation_energy_in_r2scan_ev": 8.23, "correction_included_in_hse06_ev": 1.26, "bonds_of_the_added_O": "Si at 1.61, Si at 1.67 Å", "O_atoms_that_moved_over_1.2_angstrom_and_may_have_moved_the_defect": 3, "unpaired_electrons_tried_in_either_method": [0], "starts": {"HSE06": 2, "r²SCAN": 19}, "largest_force_ev_per_angstrom": 0.025, "relaxed_positions_of_atoms_that_moved_over_0.15_angstrom": {"O1": [11.39, 1.83, 0.87], "O2": [6.22, 11.91, 7.4], "O5": [2.67, 9.28, 10.1], "O8": [4.96, 8.37, 9.29], "O13": [6.37, 2.3, 6.35], "O18": [8.0, 3.87, 5.14], "O23": [1.08, 10.81, 11.44], "O29": [9.8, 3.83, 3.34], "O34": [6.46, 11.65, 4.71], "O36": [5.13, 0.21, 2.96], "O41": [3.37, 9.5, 7.46], "O42": [3.34, -0.6, 4.57], "O50": [5.42, 6.18, 10.73], "O52": [2.15, 9.32, 5.3], "O55": [5.0, 9.83, 5.53], "O56": [2.82, 7.17, 8.58], "O60": [1.64, 6.85, 6.29], "O70": [2.62, 0.05, 6.82], "O71": [6.14, 3.74, 11.29], "Si80": [5.64, 7.78, 10.61], "Si86": [3.44, 8.68, 8.78], "Si93": [5.22, 10.78, 4.01], "Si96": [3.44, 10.27, 5.75], "O109": [5.87, 2.19, 1.22]}}], "notes_on_the_results": {"warnings": ["HSE06 often shares a hole between two O in silica, as at five of our six sites of Al there, where spin resonance finds it on one."]}}